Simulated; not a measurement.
{"formula": "Fr2RbYF6", "space_group": "Fm-3m", "property": "relaxed structure and formation energy", "method": {"name": "r²SCAN", "program": "dft", "known_error": "On oxides and halides in our tests, it missed measured formation enthalpies by 0.07 eV per atom and volumes by 1% on average."}, "notes": ["A learned potential took the relaxation's first steps, and DFT finished it. No distortion of lower symmetry was looked for, except any that an order of spins or orbitals brings, so the crystal may be unstable against one.", "The values with spin–orbit coupling rest on a further run, with no atom moved. All the others leave it out.", "The hull is built from a list of measured and predicted phases of these elements, in the same method. Most of those were relaxed by a learned potential and then loosely by DFT, which in a few left the potential's cell as it was.", "Our list of phases has no other structure of this formula, so none was compared.", "Nearly all the compounds of Fr from which the hull is built are copies of like elements' compounds, so a missing competing phase is likelier than usual.", "Francium has no stable isotope, so this crystal is radioactive.", "The gap of a halide in r²SCAN is typically 25 to 35% too narrow, by our tests."], "structure": {"cell": {"a": 9.707}, "sites": [["Fr", "8c", 0.25, 0.25, 0.25], ["Rb", "4a", 0, 0, 0], ["Y", "4b", 0.5, 0.5, 0.5], ["F", "24e", 0.2767, 0, 0]], "relaxed_in": "r²SCAN", "before_relaxation": {"source": "a guess, made by putting other elements into another crystal's structure, with its cell estimated from like compounds, by learned potentials and a fit to DFT's volumes", "space_group": "Fm-3m", "cell": {"a": 9.774}, "sites": [["Fr", "8c", 0.25, 0.25, 0.25], ["Rb", "4a", 0, 0, 0], ["Y", "4b", 0.5, 0.5, 0.5], ["F", "24e", 0.2754, 0, 0]]}}, "values": {"formation_energy_eV_per_atom": -3.547, "energy_above_hull_meV_per_atom": 0, "band_gap_eV": 6.89, "gap_is_direct": false, "least_direct_gap_eV": 6.91, "density_g_per_cm3": 5.33, "volume_Å3_per_atom": 22.87, "magnetic_order": "none", "formation_energy_with_spin_orbit_eV_per_atom": -3.547, "band_gap_with_spin_orbit_eV": 6.87, "least_direct_gap_with_spin_orbit_eV": 6.87, "dimensions_of_bonding": 3, "is_polar": false, "nearest_neighbours_Å": {"Y–F": 2.17, "Rb–F": 2.69, "Fr–F": 3.44}, "neighbours": {"Fr": "12 F at 3.44 Å [FrF₁₂ cuboctahedron]", "Rb": "6 F at 2.69 Å [RbF₆ octahedron]", "Y": "6 F at 2.17 Å [YF₆ octahedron]", "F": "1 Y at 2.17 Å, 1 Rb at 2.69 Å and 4 Fr at 3.44 Å"}, "lowest_mixture_of_other_formulas": [{"formula": "Fr3YF6", "space_group": "P2_1/c", "share_of_atoms": 0.667, "formation_energy_eV_per_atom": -3.511, "structure_is_by_analogy": true}, {"formula": "Rb2YF5", "space_group": "Pnma", "share_of_atoms": 0.267, "formation_energy_eV_per_atom": -3.746, "structure_is_by_analogy": true}, {"formula": "RbF", "space_group": "Fm-3m", "share_of_atoms": 0.067, "formation_energy_eV_per_atom": -2.87, "structure_is_from": "the Materials Project"}], "energy_above_that_mixture_meV_per_atom": -16}, "notes_on_the_results": {"notes": ["The formation energy is relative to bcc Fr (a calculated form, as the solid has never been made), bcc Rb, hcp Y (ferromagnetic in r²SCAN, unlike the real metal; the moments lower that metal by about 40 meV per Y atom) and F₂ molecules.", "The relaxed crystal is itself among the listed phases, one built by analogy with a form of Cs₂RbYF₆.", "No moments survive from a start with parallel spins.", "The band gap is indirect, from a point near k = (1, 0.23, 0) to Γ. The least direct gap lies at Γ. Here k is in the reciprocal axes of the conventional cell."]}, "run_times": {"relaxation_and_ground_state": ["The learned potential PET-MAD, first guess at the structure, which DFT may not use (10 atoms): 18 s on 4 vCPUs (AMD EPYC).", "r²SCAN single point, 3 runs (10 atoms): from 7 s (3×3×3 k-mesh) to 13 s (6×6×6 k-mesh) on 4 vCPUs, summing to 32 s.", "r²SCAN relaxation (10 atoms, 4×4×4 k-mesh, 4 steps): 33 s on 4 vCPUs (Intel Xeon).", "r²SCAN single point with band energies, 2 runs (10 atoms, 4×4×4 k-mesh): 4 s (bands at 9 k-points) and 14 s (bands at 21 k-points) on 4 vCPUs.", "r²SCAN+SOC single point with band energies (10 atoms, 3×3×3 k-mesh, bands at 8 k-points): 52 s on 4 vCPUs (Intel Xeon).", "Together these used 10 vCPU-minutes."]}}